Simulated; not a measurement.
{"series": "Capture at the levels of Si_Hf–Ta_Hf in monoclinic HfO₂", "what_changes": "the charge", "about": "These values are gathered from the members' own records, and the series may have further members that aren't given here. A pair of members is compared in the methods that have both. The methods disagree on it if two put it in opposite orders, each by more than any stated margin, and it's otherwise too close to tell if one is within that margin. Signs are counted likewise. A percentage is null where the mean size is within the margin. Agreement between methods doesn't show that they're right.", "quantities": [{"quantity": "the level above the valence band, in eV", "methods_and_checks": ["DFT, in supercells of 120 to 224 sites, with the screened hybrid HSE06, r²SCAN with 1/ε∞ of exact exchange (DD-r²SCAN), the middle-range hybrid HISS and plain r²SCAN. Each has its own band edges and its own curves, along the line between the two charges' minima. A small v is a vacancy. HSE06's levels passed their lab check, missing 55 measured ones, mostly in Si, Ge and GaN, by 0.13 eV on average (10% of the gap), while HISS's and r²SCAN's failed it. HSE06's differences within a host missed by 0.14 eV, nearly their own mean size, its only three in oxides were about 0.4 eV too shallow, and no gate oxide or silicon nitride was checked."], "members": [{"member": "(+2/+1)", "note": "Its own record has further notes. It's outside the gap in r²SCAN. The search for starts, in HSE06 or r²SCAN, met a state well under its own lowest Si_Hf–Ta_Hf(+2), at this charge or another, in which the host had rearranged further or another defect had formed. That state wasn't taken as a start.", "HSE06": 0.44, "DD-r²SCAN": 0.88, "HISS": 0.84, "r²SCAN": -0.16}, {"member": "(0/-1)", "note": "Its own record has further notes.", "HSE06": 4.78, "DD-r²SCAN": 5.45, "HISS": 5.59, "r²SCAN": 4.08}, {"member": "(-1/-2)", "HSE06": 5.1, "DD-r²SCAN": 5.48, "HISS": 5.62, "r²SCAN": 4.37}, {"member": "(-2/-3)", "note": "Its own record has further notes. It's outside the gap in r²SCAN.", "HSE06": 5.48, "DD-r²SCAN": 5.85, "HISS": 6.14, "r²SCAN": 4.63}], "agreement": {"margin": 0.03, "all methods": {"on_each_pair's_order": {"agree": 5, "disagree": 0}}, "DD-r²SCAN against HSE06": {"on_each_member's_sign": {"agree": 4, "disagree": 0}, "on_each_pair's_order": {"agree": 5, "disagree": 0}, "mean_difference": 0.465, "mean_absolute_difference_as_percent_of_the_mean_size": 11.8, "mean_absolute_difference_in_changes_between_members_as_percent_of_their_mean_size": 6.2}, "HISS against HSE06": {"on_each_member's_sign": {"agree": 4, "disagree": 0}, "on_each_pair's_order": {"agree": 5, "disagree": 0}, "mean_difference": 0.597, "mean_absolute_difference_as_percent_of_the_mean_size": 15.1, "mean_absolute_difference_in_changes_between_members_as_percent_of_their_mean_size": 8.9}, "r²SCAN against HSE06": {"on_each_pair's_order": {"agree": 6, "disagree": 0}, "mean_difference": -0.72, "mean_absolute_difference_as_percent_of_the_mean_size": 18.2, "mean_absolute_difference_in_changes_between_members_as_percent_of_their_mean_size": 5.1}}}, {"quantity": "the mean of the two charges' relaxation energies, in eV", "methods_and_checks": ["DFT, in supercells of 120 to 224 sites, with the screened hybrid HSE06, r²SCAN with 1/ε∞ of exact exchange (DD-r²SCAN), the middle-range hybrid HISS and plain r²SCAN. Each has its own band edges and its own curves, along the line between the two charges' minima. A small v is a vacancy. These missed their lab check: 20 in HSE06, mostly in GaN, were too large by 0.17 eV on average (53% of their mean), as an offset and not a factor, though changes within a host were good to 28%."], "members": [{"member": "(+2/+1)", "note": "Its own record has further notes. HSE06's, DD-r²SCAN's and r²SCAN's rest on an extended curve.", "HSE06": 1.35, "DD-r²SCAN": 1.38, "HISS": 1.45}, {"member": "(0/-1)", "note": "Its own record has further notes.", "HSE06": 1.07, "HISS": 1.22, "r²SCAN": 0.89}, {"member": "(-1/-2)", "note": "r²SCAN's rests on an extended curve.", "HSE06": 0.85, "DD-r²SCAN": 0.9, "HISS": 0.94, "r²SCAN": 0.76}, {"member": "(-2/-3)", "note": "Its own record has further notes. r²SCAN's rests on an extended curve.", "HSE06": 0.8, "DD-r²SCAN": 0.87, "HISS": 0.92, "r²SCAN": 0.67}]}, {"quantity": "the classical barrier to capturing an electron, in eV, where the level is in the gap and the curves give one under 2.5", "methods_and_checks": ["DFT, in supercells of 120 to 224 sites, with the screened hybrid HSE06, r²SCAN with 1/ε∞ of exact exchange (DD-r²SCAN), the middle-range hybrid HISS and plain r²SCAN. Each has its own band edges and its own curves, along the line between the two charges' minima. A small v is a vacancy. These missed their lab check: half of 16 in HSE06 were 0.12 to 2.3 eV where the measured activation energy is under 0.09, so a high one doesn't show that the real capture is slow."], "members": [{"member": "(+2/+1)", "note": "Its own record has further notes."}, {"member": "(0/-1)", "note": "Its own record has further notes.", "HSE06": 0.0, "DD-r²SCAN": 0.01, "HISS": 0.0, "r²SCAN": 0.03}, {"member": "(-1/-2)", "HSE06": 0.01, "DD-r²SCAN": 0.01, "HISS": 0.0, "r²SCAN": 0.09}, {"member": "(-2/-3)", "note": "Its own record has further notes.", "DD-r²SCAN": 0.0, "HISS": 0.06}]}, {"quantity": "the classical barrier to capturing a hole, in eV, where the level is in the gap and the curves give one under 2.5", "methods_and_checks": ["DFT, in supercells of 120 to 224 sites, with the screened hybrid HSE06, r²SCAN with 1/ε∞ of exact exchange (DD-r²SCAN), the middle-range hybrid HISS and plain r²SCAN. Each has its own band edges and its own curves, along the line between the two charges' minima. A small v is a vacancy. These missed their lab check: half of 16 in HSE06 were 0.12 to 2.3 eV where the measured activation energy is under 0.09, so a high one doesn't show that the real capture is slow."], "members": [{"member": "(+2/+1)", "note": "Its own record has further notes. DD-r²SCAN's rests on an extended curve.", "DD-r²SCAN": 0.03, "HISS": 0.05}, {"member": "(0/-1)", "note": "Its own record has further notes. HSE06's is over 2.5."}, {"member": "(-1/-2)", "note": "HSE06's is over 2.5."}, {"member": "(-2/-3)", "note": "Its own record has further notes. HSE06's is over 2.5."}]}]}